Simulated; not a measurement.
{"formula": "Cs4PbO3", "space_group": "P2_1", "property": "orbital make-up of the electronic states", "method": {"name": "r²SCAN+rVV10, with Löwdin's projections of the states", "program": "our DFT code", "known_error": "In our tests on 61 crystals, our DFT code and VASP agreed within 0.05 eV on a centre and 1 point on a share nine times in ten, but another choice of orbitals often changes a share by 10 to 60% of itself, and typically moves a centre by 0.1 eV, or by 0.3 for an early metal's d and 0.7 for a metal's p."}, "notes": ["Our DFT code projects the states on free atoms' orbitals, made orthogonal by Löwdin's method, and our own script averages over energy, so counts and shares are approximate.", "A shell's centre is the mean energy of the middle 80% of its filled states, over all its element's atoms, and its marks are the means around their 10% and 90% points. Its count includes its share of the bonds, so a formally empty shell has one too.", "What a shell has below the lowest energy that is counted, as in the 2s bands of N, O and F, is left out, so its count can be short.", "Energies are from the valence-band top, and states are counted down to −12 eV, or −17 for Cs 5p and Pb 6s. A shell may have gaps between its marks, so its centre is a mean and needn't be a level. Weight in a distant band can pull a mark far out, and the centre too.", "The shares of the highest filled and the lowest empty state are means over any states that are degenerate with them. Those within 0.3 eV can differ, since a flatter band nearby can outweigh that state.", "The empty d shell of Cs isn't projected on, so the other atoms' shares take in part of that weight.", "These states are calculated without spin–orbit coupling, which would split Cs 5p and Pb 6p.", "The remaining notes are on the crystal's structure and ground state.", "A real form can lie above another if it is made at high pressure or temperature. DFT can also misrank two forms, as r²SCAN puts rutile above anatase, and hcp Co above bcc.", "The gap in r²SCAN+rVV10 is typically 20 to 30% too narrow, by our tests."], "caution": "Some of these results are doubtful; see the notes after them.", "values": {"filled_shells": {"Cs 5p": {"electrons_per_atom": 5.9, "centre_eV": -8.63, "lower_mark_eV": -9.4, "upper_mark_eV": -7.8}, "Pb 6s": {"electrons_per_atom": 1.5, "centre_eV": -6.26, "lower_mark_eV": -7.6, "upper_mark_eV": -2.2}, "Pb 6p": {"electrons_per_atom": 1.5, "centre_eV": -1.79, "lower_mark_eV": -5.0, "upper_mark_eV": -0.3}, "O 2p": {"electrons_per_atom": 5.2, "centre_eV": -1.2, "lower_mark_eV": -2.9, "upper_mark_eV": -0.5}}, "shares_within_0.3_eV_of_the_valence_band_top_percent": {"O 2p": 68, "Pb 6p": 12, "Pb 6s": 8, "the rest": 13}, "shares_within_0.3_eV_of_the_conduction_band_bottom_percent": {"O 2p": 9, "Pb 6p": 8, "Pb 6s": 7, "the rest": 76}, "shares_of_the_highest_filled_state_percent": {"O 2p": 66, "Pb 6p": 14, "Pb 6s": 9, "the rest": 10}, "shares_of_the_lowest_empty_state_percent": {"Pb 6s": 11, "O 2p": 10, "Pb 6p": 6, "the rest": 73}}, "structure": {"cell": {"a": 11.53, "b": 7.187, "c": 11.812, "beta": 111.19}, "sites": [["Cs", "2a", 0.0377, -0.0214, 0.4272], ["Cs", "2a", 0.0085, 0.2105, 0.9087], ["Cs", "2a", 0.1613, 0.5, 0.396], ["Cs", "2a", 0.1887, 0.822, 0.8232], ["Cs", "2a", 0.3292, 0.5731, 0.1504], ["Cs", "2a", 0.364, 0.8721, 0.6179], ["Cs", "2a", 0.4543, 0.0783, 0.0822], ["Cs", "2a", 0.4725, 0.3713, 0.5994], ["Pb", "2a", 0.2124, 0.0764, 0.226], ["Pb", "2a", 0.2532, 0.3162, 0.7843], ["O", "2a", 0.1025, 0.1334, 0.67], ["O", "2a", 0.2081, 0.9503, 0.0564], ["O", "2a", 0.2501, 0.5318, 0.6543], ["O", "2a", 0.2483, 0.8206, 0.3301], ["O", "2a", 0.3932, 0.2072, 0.2946], ["O", "2a", 0.4212, 0.1654, 0.8018]], "relaxed_in": "r²SCAN+rVV10", "starting_structure": "a measured one from the Crystallography Open Database"}, "ground_state": {"method": "r²SCAN+rVV10", "program": "our DFT code", "energy_above_hull_meV_per_atom": 26, "magnetic_order": "none"}, "notes_on_the_results": {"notes": ["The highest energy at which Cs 5p holds most of the states is −7.69 eV, and the next band begins 1.10 eV above that.", "The rest of the states lies in shells that aren't named, such as most elements' outer s, or in no orbital, as between the atoms. At the conduction-band bottom it is so large that the named shells are a poor description. Most metals' empty p shells aren't projected on, so their neighbours' counts and shares take in part of that weight.", "The remaining notes are on the crystal's structure and ground state.", "The crystal's relaxation moved far from the starting structure.", "The crystal lies 26 meV per atom above another structure of this formula, one built by analogy with a form of Cs₄SnO₃, in space group P-1."]}, "run_times": {"this_property": ["Our DFT code, r²SCAN+rVV10 single point with density of states (32 atoms, 36 k-points, 240-point k-mesh for the density of states): 4.7 min on 16 vCPUs (AMD EPYC)."]}}